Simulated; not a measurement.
{"what": "The passage of one W atom through graphene with no defect, at 2% biaxial tension.", "series": ["Metals through graphene with no defect, at 2% biaxial tension (the metal changes)", "W through graphene with no defect, under biaxial tension (the strain changes)"], "method": "Plane-wave PAW DFT in our DFT code, with a smooth cutoff about 390 eV, Gaussian smearing of 0.05 eV, a dipole correction and a search for lower electronic states at each minimum and top. Structures, and every value that names no other method, are from r²SCAN+rVV10 on a shifted 2×2 k-mesh, at its own lattice constant. The values of HSE06+rVV10, rev-vdW-DF2, RPBE are single points at those structures, and not their own minima or saddles. HSE06's rVV10 has our DFT code's own fitted damping. RPBE has no dispersion. Each value under energies includes the change that r²SCAN+rVV10 gave on a shifted 4×4 k-mesh. The periodic cell is neutral, with one guest, and the sheet free-standing, with no substrate, metal film or field. Energies are static, with no zero-point or thermal terms, and with collinear spin and no spin–orbit coupling.", "search": "The learned potential PET-MAD-S 1.6 proposed the structures: it dropped the atom on up to ten spots of each face (or of one, where they're alike) and put it at 16 random places in the sheet, all within 2.3 Å of the cell's middle, and relaxed 5 ways through, of which 1 had its minima relaxed in DFT. The minima and tops given here were then relaxed in r²SCAN+rVV10, with every atom free and the cell fixed, the tops by a climbing elastic band. The atom was also dropped on any of the usual sites that those lacked in r²SCAN+rVV10 itself. The path is the lowest over all those hops, which may be joined through copies by symmetry. Hops that looked far lower than the highest weren't climbed. No path was tried on which the atom stays behind in place of one of the sheet's, so a lower route may exist. The landings and the path were chosen on the coarser k-mesh. In choosing the deepest minimum, one more within 0.15 eV of the lowest was also compared on the finer one.", "lab_check": "The barriers are unchecked, as we found no measured one for a metal's passage through a known opening. Against related measurements, mostly on supported sheets or bulk crystals, r²SCAN+rVV10 missed two of our marks. Taking a top under the free atom's energy plus 0.3 eV as passable, it gave 4 of 5 reported outcomes (3 of them inferred with DFT's help), but not the only one that was blocked, Au at bilayer silica. For K on graphene it gave a binding 46% (0.46 eV) stronger, and a height just over 7% lower, than those on graphite, against marks of 25% and 7%. It met our marks on 6 bond lengths in graphene's holes (1.2% off on average; 4 are EXAFS fits of N-doped carbon powders) and on adatoms' sites and magnetism (5 of 6 right, but not Co's site).", "known_errors": "The search can miss a lower path or minimum. A second one, with other random starts and twice the effort, moved 5 of 58 random cases' barriers by over 0.1 eV: one down by 0.4 eV (53%), and four up by 8 to 14%. Another learned potential led DFT to a barrier over 0.1 eV lower in 2 of 27 (by 4 to 5%), and to such a deeper minimum in 1 of 28 (by 7% of its binding). Cells about twice as large moved 10 barriers by 0.05 eV on average (1.5% of their mean, but 45% of the smallest), and their binding energies by up to 7%, though the cases that depend most on the k-mesh weren't among them. In 4 cases VASP, on the same structures, differed by up to 0.02 eV in the barrier (at most 8%) and up to 0.13 eV in the binding energy (29% of that one).", "definitions": "A minimum counts if the guest has pulled none of the sheet's atoms from its place, or else only where no other was found. A landing is the lowest such one that an atom dropped from that side relaxed into, which can lie within the sheet, or at which the proposed paths stopped at over 0.5 Å from the middle on that side, if the way from there has the same top. A barrier is the path's top over that landing, so it leaves out the energy to get away again afterwards. The binding energy is the free atom's and the empty sheet's, less that of the deepest minimum that counts, which needn't lie on the path. A height is over the sheet's middle plane, as that lies about the atom. The solid metal is bcc W.", "empty_sheet": {"cell": "C72", "unstrained_lattice_constant_A": 2.455, "faces_are_alike": true, "widest_straight_channel_radius_to_the_nuclei_A": 1.45, "buckling_A": 0.0, "cell_moment_muB": {"r²SCAN+rVV10": 0.0, "HSE06+rVV10": 0.0, "rev-vdW-DF2": 0.0, "RPBE": 0.0}, "work_function_of_the_upper_face_eV": 4.44}, "free_atom_moment_muB": {"r²SCAN+rVV10": 6.0, "HSE06+rVV10": 6.0, "rev-vdW-DF2": 6.0, "RPBE": 6.0}, "outcome": "In r²SCAN+rVV10 the cell's moment is 6 μB at the upper landing and 0 at the top, so the barrier assumes that the spin changes freely on the way.", "energies": {"barrier_from_above_eV": {"r²SCAN+rVV10": 4.99, "HSE06+rVV10": 5.23, "rev-vdW-DF2": 4.48, "RPBE": 4.96}, "binding_energy_eV": {"r²SCAN+rVV10": 0.71, "HSE06+rVV10": 0.67, "rev-vdW-DF2": 0.81, "RPBE": 0.17}, "top_over_the_free_atom_eV": {"r²SCAN+rVV10": 4.27, "HSE06+rVV10": 4.56, "rev-vdW-DF2": 3.68, "RPBE": 4.79}, "deepest_minimum_over_the_solid_metal_eV": {"r²SCAN+rVV10": 7.65}, "top_over_the_solid_metal_eV": {"r²SCAN+rVV10": 12.63}}, "agreement": {"barrier_from_above": "The 4 functionals span 0.75 eV (15% of r²SCAN+rVV10's value), and agree on the sign.", "binding_energy": "The 4 functionals span 0.64 eV (90% of r²SCAN+rVV10's value), and agree on the sign.", "top_over_the_free_atom": "The 4 functionals span 1.11 eV (26% of r²SCAN+rVV10's value), and agree on the sign."}, "rates": {"about": "log₁₀ of the passages a second of an atom at the upper landing, by Arrhenius's law with an assumed, and not calculated, attempt frequency of 10¹³ per second. It leaves out getting away on the far side, and the atom's leaving by easier ways.", "at_100_C": {"r²SCAN+rVV10": -54.4, "HSE06+rVV10": -57.6, "rev-vdW-DF2": -47.5, "RPBE": -54.0, "spread_in_decades": 10.1}, "at_400_C": {"r²SCAN+rVV10": -24.4, "HSE06+rVV10": -26.2, "rev-vdW-DF2": -20.5, "RPBE": -24.1, "spread_in_decades": 5.6}}, "landing_from_above": {"height_A": 2.29, "nearest_neighbours_A": {"C": [2.38, 2.38]}, "guest_hirshfeld_moment_muB": 4.98, "guest_bader_charge_e": 0.4, "largest_move_of_a_sheet_atom_A": 0.05, "cell_moment_muB": {"r²SCAN+rVV10": 6.0, "HSE06+rVV10": 6.0, "rev-vdW-DF2": 6.0, "RPBE": 6.0}, "work_function_of_the_upper_face_eV": 4.24}, "top_of_the_path": {"height_A": 0.36, "nearest_neighbours_A": {"C": [1.94, 1.94, 1.97, 1.98, 2.28, 2.38, 2.42, 2.43]}, "guest_hirshfeld_moment_muB": 0.69, "guest_bader_charge_e": 1.69, "sheet_bonds_opened": ["C–C from 1.45 to 2.93 Å", "C–C from 1.45 to 2.94 Å"], "largest_move_of_a_sheet_atom_A": 1.67, "cell_moment_muB": {"r²SCAN+rVV10": 0.0, "HSE06+rVV10": 0.0, "rev-vdW-DF2": 0.0, "RPBE": 0.0}, "work_function_of_the_upper_face_eV": 4.29, "energy_of_bending_the_sheet_alone_eV": 13.06}, "path": {"about": "From above to below, in r²SCAN+rVV10, without the finer mesh. Energies count from the landing from above, and the images' include the smearing's entropy.", "steps": [{"minimum_eV": 0.0, "height_A": 2.29, "nearest_neighbours_A": {"C": [2.38, 2.38]}}, {"hop": "not climbed, as it looked far lower than the highest"}, {"minimum_eV": 0.07, "height_A": 2.12, "nearest_neighbours_A": {"C": [2.58, 2.58, 2.58, 2.58, 2.58, 2.58]}}, {"hop": "climbed", "top_eV": 4.99, "images_height_A": [2.12, 2.29, 2.32, 1.67, 1.28, 0.36, -0.08, -0.55, -1.21], "images_eV": [0.07, 0.0, 0.02, 0.41, 4.17, 4.99, 2.78, 4.58, 2.51], "images_cell_moment_muB": [6.0, 6.0, 6.0, 2.0, 2.0, 0.0, 0.0, 0.0, 0.0], "its_dips_relaxed": [{"minimum_eV": 0.0, "height_A": 2.29, "nearest_neighbours_A": {"C": [2.38, 2.38]}}, {"minimum_eV": 2.65, "height_A": -0.08, "nearest_neighbours_A": {"C": [1.99, 2.02, 2.03, 2.12, 2.14, 2.29, 2.5, 2.53]}}]}, {"minimum_eV": 2.51, "height_A": -1.21, "nearest_neighbours_A": {"C": [1.95, 1.95, 1.95, 1.95, 2.32, 2.32]}}, {"hop": "climbed", "top_eV": 3.49, "images_height_A": [-1.21, -1.47, -2.02, -2.21, -2.12], "images_eV": [2.51, 3.49, 0.49, 0.05, 0.07], "images_cell_moment_muB": [0.0, 0.0, 6.0, 6.0, 6.0]}, {"minimum_eV": 0.07, "height_A": -2.12, "nearest_neighbours_A": {"C": [2.58, 2.58, 2.58, 2.58, 2.58, 2.58]}}, {"hop": "not climbed, as it looked far lower than the highest"}, {"minimum_eV": 0.0, "height_A": -2.29, "nearest_neighbours_A": {"C": [2.38, 2.38]}}]}, "structures": {"about": "Cartesian positions in Å, from r²SCAN+rVV10, of the guest and of 24 of the sheet's atoms about its way.", "cell": [[15.023, 0.0, 0.0], [-7.512, 13.01, 0.0], [0.0, 0.0, 14.0]], "empty": ["C 0.00 1.45 0.00", "C 1.25 0.72 0.00", "C -1.25 3.61 0.00", "C 0.00 2.89 0.00", "C 2.50 -2.89 0.00", "C 1.25 -0.72 0.00", "C 2.50 -1.45 0.00", "C 2.50 1.45 0.00", "C 3.76 0.72 0.00", "C 1.25 3.61 0.00", "C 2.50 2.89 0.00", "C 3.76 -0.72 0.00", "C -3.76 0.72 0.00", "C -2.50 -2.89 0.00", "C -1.25 -3.61 0.00", "C -3.76 -0.72 0.00", "C -2.50 -1.45 0.00", "C -2.50 1.45 0.00", "C -1.25 0.72 0.00", "C -2.50 2.89 0.00", "C 0.00 -2.89 0.00", "C 1.25 -3.61 0.00", "C -1.25 -0.72 0.00", "C 0.00 -1.45 0.00"], "landing_from_above": ["W 0.64 -1.10 2.31", "C 0.00 1.45 0.00", "C 1.26 0.74 0.01", "C -1.25 3.62 -0.01", "C 0.00 2.90 -0.01", "C 2.51 -2.90 0.00", "C 1.26 -0.72 0.05", "C 2.52 -1.45 0.01", "C 2.51 1.45 0.00", "C 3.76 0.72 0.01", "C 1.25 3.62 0.00", "C 2.51 2.90 0.00", "C 3.76 -0.72 0.01", "C -3.76 0.72 0.00", "C -2.51 -2.89 0.01", "C -1.25 -3.62 0.01", "C -3.76 -0.72 0.00", "C -2.51 -1.45 0.01", "C -2.51 1.45 -0.01", "C -1.26 0.73 0.00", "C -2.50 2.89 -0.01", "C 0.00 -2.91 0.01", "C 1.25 -3.62 0.00", "C -1.27 -0.72 0.01", "C -0.01 -1.45 0.05"], "top_of_the_path": ["W 0.48 -0.77 -0.01", "C -0.01 1.57 0.33", "C 1.28 0.97 0.30", "C -1.28 3.67 0.18", "C -0.03 2.98 0.22", "C 2.57 -3.02 -0.24", "C 1.57 -1.30 -1.53", "C 2.57 -1.58 -0.45", "C 2.52 1.55 0.11", "C 3.74 0.73 -0.04", "C 1.25 3.68 0.15", "C 2.52 2.98 0.11", "C 3.75 -0.73 -0.16", "C -3.81 0.76 0.17", "C -2.50 -2.87 -0.05", "C -1.25 -3.62 -0.21", "C -3.83 -0.69 0.13", "C -2.59 -1.41 0.14", "C -2.57 1.51 0.22", "C -1.35 0.78 0.34", "C -2.54 2.94 0.19", "C 0.08 -3.05 -0.57", "C 1.32 -3.74 -0.26", "C -1.46 -0.63 0.33", "C 0.34 -2.02 -1.53"]}, "run_times": ["relaxation with r²SCAN+rVV10 in our DFT code (2 atoms): 4 s on 8 vCPUs (AMD EPYC).", "starting structures, relaxed by the learned potential PET-MAD-S 1.6 (72 atoms): 87 s on 4 vCPUs (AMD EPYC).", "r²SCAN+rVV10 relaxations in our DFT code, with searches for lower electronic states, 10 runs (72 to 73 atoms): 88 to 674 s each on 16 vCPUs (AMD EPYC, Intel Xeon).", "a search for resting places and paths, by the learned potential PET-MAD-S 1.6 (73 atoms): 700 s on 8 vCPUs (Intel Xeon).", "r²SCAN+rVV10 climbing elastic band in our DFT code, with a search for lower electronic states at its top, 2 runs (73 atoms): 789 to 1,568 s each on 16 vCPUs (AMD EPYC).", "single points in our DFT code, with searches for lower electronic states, by r²SCAN+rVV10, rev-vdW-DF2, RPBE, 5 runs (1 to 73 atoms): 28 to 521 s each on 16 vCPUs (AMD EPYC, AMD EPYC 9755).", "HSE06+rVV10 single point in our DFT code, started from r²SCAN+rVV10's, with searches for lower electronic states, 4 runs (1 to 73 atoms): 19 to 21 s each on one H200.", "single points in our DFT code, with searches for lower electronic states, by r²SCAN+rVV10 (72 atoms): 151 s on 16 vCPUs (AMD EPYC).", "r²SCAN+rVV10 relaxation of the solid metal in our DFT code (1 atoms): 7 s on 8 vCPUs (AMD EPYC)."]}